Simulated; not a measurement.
{"step": "SiCl(CH3)3* → Si(CH3)3* + Cl*", "face": "Mo(110)", "about": "Part of a network of reactions for the thermal atomic layer deposition of Mo on itself. The slab was cut from the crystal at rev-vdW-DF2's lattice (a = 3.149 Å), and is 6.7 Å thick, with its lowest 50% of atoms held. In rev-vdW-DF2's tests of this slab with Cl, CO and an adatom, a finer k-mesh than the energies' moved an energy of adsorption by up to 0.03 eV (1.5%), a wider cell (where the site was the same) by 0.02 eV (0.8%), and more held layers by 0.02 eV (0.9%), where the percentages are of those energies' mean size. ", "method": "Plane-wave PAW DFT in our DFT code. rev-vdW-DF2 made the structures and vibrations, from starts that learned potentials proposed, and r²SCAN+rVV10, optB88-vdW and RPBE are single points on those structures. optB88-vdW is close kin to rev-vdW-DF2, so their agreement shows little, and RPBE has no dispersion, so it binds large fragments too weakly. A star marks what is adsorbed. Each fragment is alone in its cell on a clean face, where a film that grows is crowded and rough. Energies are electronic, with no zero-point energy unless they say so. The slab is Mo64, with its lowest 32 atoms held, in a cell of 1.12 nm² by 25 Å, with a dipole correction. Its k-mesh is 2×2 shifted for structures and 3×3 for energies, which are extrapolated from a Gaussian smearing of 0.2 eV. Each energy had a search for lower electronic states. rev-vdW-DF2's also tested for a magnet, and the other methods have spin only where it found one. Wavenumbers are with the slab held still, so by the reduced mass the stretch of a bond to one of its atoms is too low, by up to about half where that atom is much the lighter. Reactants and products are each at their lowest found, and apart, from runs that aren't among those timed here. For a metal complex that any cycle doses, a whole silane, H2, O2, O3 and N2O, that is only among the forms in which it lands from the gas. Free molecules and solids were relaxed in rev-vdW-DF2 too, in cells and meshes of their own, and each method has one cutoff for them and the slab. Atoms count as bonded within 1.22 times the sum of their covalent radii plus 0.1 Å, and hollows of different stacking aren't told apart.", "search": "The learned potential PET-MAD began 18 scans and 40 guesses with the bonds half made, and refined the lowest, which it also tried at 24 other places. Another learned potential climbed from 32 copies of the lowest tops. DFT tried 4 of the lowest paths, and a lower one may exist. Moves between sites and conformers are taken to be faster than the step. One calculator jumped between all these structures, which is the likely cause of any warning on its trajectory's energy.", "known_errors": ["Against 15 barriers of small molecules on Ru, Rh, Ir and NiAl, derived from measurements (three are those of functionals that match molecular beams, one of them RPBE), the mean absolute error was 0.41 eV (46% of the mean size) in rev-vdW-DF2, 0.50 (55%) in r²SCAN+rVV10, 0.35 (39%) in optB88-vdW and 0.16 (18%) in RPBE. On average rev-vdW-DF2 put the 7 from the gas 0.56 eV (77%) too low, the 5 splittings on the surface 0.29 eV (31%) too low and the 3 recombinations 0.28 eV (22%) too high. In rev-vdW-DF2, 29 differences between them of over 0.2 eV (0.87 on average) were 58% off, and 86% had the right sign. So rev-vdW-DF2 missed our pass mark (0.2 eV and 25%, with differences under 50% off and 85% right in sign). RPBE met it. Trends between faces are barely tested. No measured case had a halogen, a precursor or a large ligand, or was on Mo or a silicide.", "A random 162 steps were searched again on PET-MAD alone, about three times as hard and from another seed. In rev-vdW-DF2 its top was over 0.1 eV lower (about 14% of a typical barrier) in 24, and that much higher in 11. Only 10 of the lower ones were converged saddles that lead to the products, and those were at most 0.5 eV lower.", "As a test of the program alone, VASP made r²SCAN+rVV10 single points on the same structures for 1099 steps of smaller fragments without spin. Its barriers differed from our DFT code's by a mean 0.004 eV (0.6% of their mean size), and by at most 0.03."], "outcome": "The top is a saddle that was converged on DFT's forces, with a negative curvature along its mode. DFT relaxations from its two sides gave the structures before and after it. Those could stop at 0.05 eV/Å, so either may be a shelf and no true minimum.", "top_above_the_reactants_eV": {"rev-vdW-DF2": 0.36, "r²SCAN+rVV10": 0.39, "optB88-vdW": 0.42, "RPBE": 0.62, "range": "0.26 eV, 58% of their mean size (0.06 eV without RPBE)"}, "top_above_the_free_molecule_eV": {"rev-vdW-DF2": -0.32, "r²SCAN+rVV10": -0.41, "optB88-vdW": -0.34, "RPBE": 0.81, "range": "1.22 eV, 260% of their mean size (0.09 eV without RPBE)", "signs": "differ, but only by RPBE's"}, "reaction_energy_eV": {"rev-vdW-DF2": -1.63, "r²SCAN+rVV10": -1.81, "optB88-vdW": -1.45, "RPBE": -1.03, "range": "0.78 eV, 53% of their mean size (0.36 eV without RPBE)", "signs": "agree"}, "rates": {"about": "By transition-state theory, at kT/h over the highest in free energy of the top and the two sides, with no tunnelling, diffusion or count of equivalent paths. Where two fragments meet, a constant is per site, and is to be multiplied by both coverages. The adsorbate's atoms vibrate harmonically on a rigid slab, with imaginary modes and those under 50 cm⁻¹ raised to that, which understates the entropy of what is loosely bound.", "°C": [200, 300, 400], "forward": {"rev-vdW-DF2_zero_point_change_to_the_top_eV": -0.01, "rev-vdW-DF2_prefactor_over_the_top_at_300_°C_per_s": "1.3e+12", "log10_rate_constant_per_s": {"rev-vdW-DF2": [8.4, 9.0, 9.5], "r²SCAN+rVV10": [8.1, 8.8, 9.3], "optB88-vdW": [7.7, 8.5, 9.1], "RPBE": [5.7, 6.8, 7.6], "range": [2.7, 2.2, 1.9], "range_without_RPBE": [0.7, 0.5, 0.4]}}, "backward": {"rev-vdW-DF2_zero_point_change_to_the_top_eV": 0.03, "rev-vdW-DF2_prefactor_over_the_top_at_300_°C_per_s": "7.0e+13", "log10_rate_constant_per_s": {"rev-vdW-DF2": [-7.7, -3.9, -1.2], "r²SCAN+rVV10": [-9.8, -5.7, -2.7], "optB88-vdW": [-6.5, -2.9, -0.4], "RPBE": [-4.0, -0.9, 1.4], "range": [5.8, 4.8, 4.1], "range_without_RPBE": [3.3, 2.8, 2.3]}}, "from_the_gas": {"about": "Of an ideal gas that is trapped at every collision, and then either leaves or takes this step, on 15 sites a nm².", "collisions_per_site_and_s_at_10_Pa": [7700.0, 7000.0, 6500.0], "log10_chance_per_collision": {"rev-vdW-DF2": [-0.9, -1.3, -1.5], "r²SCAN+rVV10": [-0.3, -0.6, -0.9], "optB88-vdW": [-0.7, -1.1, -1.4], "RPBE": [-12.9, -11.2, -10.0], "range": [12.6, 10.6, 9.1], "range_without_RPBE": [0.6, 0.7, 0.6]}}}, "in_rev-vdW-DF2": {"apart": {"SiCl(CH3)3*": "Cl to 1 Mo", "Si(CH3)3*": "C to 1 Mo (×2); H to 1 Mo (×2); Si to 3 Mo", "Cl*": "Cl to 3 Mo"}, "along_the_path": {"before": {"eV_against_the_top_on_the_structures_mesh": -0.26, "parting_Si5–Cl14_Å": 2.19, "bonded": "Cl to 1 Mo"}, "top": {"eV_against_the_top_on_the_structures_mesh": 0.0, "parting_Si5–Cl14_Å": 2.46, "bonded": "Cl to 3 Mo"}, "after": {"eV_against_the_top_on_the_structures_mesh": -1.7, "parting_Si5–Cl14_Å": 3.5, "bonded": "C to 1 Mo (×2); H to 1 Mo (×2); Si to 3 Mo; Cl to 3 Mo"}}, "at_the_top": {"bonds_to_the_slab_Å": {"Cl14–Mo(s)": [2.54, 2.64, 2.64]}, "own_bonds_Å": {"C1–Si5": 1.87, "Si5–C6": 1.87, "Si5–C10": 1.86, "Si5–Cl14": 2.46}, "bader_charge_e": -0.24, "bader_charges_e": {"C1": -0.77, "Si5": 2.51, "C6": -0.72, "C10": -0.76, "Cl14": -0.72}, "work_function_eV": {"clean": 4.84, "with_it": 3.7}, "d_band_centre_of_the_bonded_atoms_when_clean_eV": -0.21, "largest_move_of_a_slab_atom_Å": 0.11, "wavenumbers_cm-1": "133i 25 31 60 95 103 142 155 162 177 191 192 217 234 250 590 666 677 680 731 749 807 836 852 1219 1236 1244 1371 1381 1388 1393 1403 1412 2890 2915 2934 2970 2992 3001 3007 3013 3031", "structure_Å": "C1 0.00 0.00 3.47; H2 -0.27 0.32 4.49; H3 -0.88 0.13 2.81; H4 0.81 0.66 3.11; Si5 0.55 -1.78 3.54; C6 1.85 -1.93 4.88; H7 2.74 -1.32 4.65; H8 2.18 -2.97 5.03; H9 1.43 -1.56 5.83; C10 -0.79 -3.06 3.74; H11 -0.43 -4.07 3.48; H12 -1.11 -3.08 4.79; H13 -1.66 -2.85 3.11; Cl14 2.12 -2.87 1.99; Mo(s) 3.64 -2.02 0.02; Mo(s) 0.79 -1.94 0.04; Mo(s) 1.82 -4.60 0.02"}}, "notes": ["SiCl(CH3)3* is taken as it lands from the gas, with no full bond from its Si to the slab. A form with one may be much lower, and may be the one in which it lands on another face.", "In RPBE the reactant lies above the free molecule at this structure, so that method's rates here mean little."], "run_times": ["a search for a fragment's poses with the learned potential PET-MAD (78 atoms): 792 s on 16 vCPUs (Intel Xeon).", "a search for a step's saddles with the learned potential PET-MAD (78 atoms): 871 s on 16 vCPUs (Intel Xeon).", "rev-vdW-DF2 search for a saddle and its ends in our DFT code, with the learned potential PET-MAD choosing the steps, 2 runs (78 atoms): 558 to 2,280 s each on 16 vCPUs (AMD EPYC, Intel Xeon).", "rev-vdW-DF2 relaxation of a slab in our DFT code (64 atoms): 29 s on 16 vCPUs (AMD EPYC).", "rev-vdW-DF2 single point on a slab in our DFT code, with a search for lower electronic states, 3 runs (64 to 78 atoms): 20 to 976 s each on 16 vCPUs (AMD EPYC, Intel Xeon).", "r²SCAN+rVV10 single point on a slab in our DFT code, with a search for lower electronic states, 2 runs (64 to 78 atoms): 166 s each on 16 vCPUs (AMD EPYC).", "optB88-vdW single point on a slab in our DFT code, with a search for lower electronic states, 2 runs (64 to 78 atoms): 41 to 95 s each on 16 vCPUs (AMD EPYC, Intel Xeon).", "RPBE single point on a slab in our DFT code, with a search for lower electronic states, 2 runs (64 to 78 atoms): 45 to 104 s each on 16 vCPUs (AMD EPYC, Intel Xeon).", "searches for saddles and their ends with a learned potential, and not DFT (78 atoms): 19 s on one shared H100.", "rev-vdW-DF2 force constants of an adsorbate by finite differences in our DFT code, 3 runs (78 atoms): 443 to 609 s each on 16 vCPUs (AMD EPYC, Intel Xeon)."]}